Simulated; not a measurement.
{"material": "amorphous SiO₂/largely crystalline HfO₂ with an oxide layer of 75% Tm and 25% In", "family": "dipole layers between amorphous silica and largely crystalline hafnia", "design": {"dopant": "Tm", "codopant": "In", "share": 25}, "added_cations_1e14_per_cm2": {"In": 1.81, "Tm": 5.44}, "method": "Learned potentials made this structure. NEP89 quenched the two films, and PET-MAD relaxed them, and then, with every mass set to 25 u, melted the middle of the stack at 5000 K, held it at 3200 K for 4.5 ps, cooled it to 1400 K in 9 ps and then to 100 K, and relaxed it. r²SCAN in our DFT code at 500 eV (PAW, Γ point, dipole correction) then relaxed it for up to 12 steps, towards 0.12 eV/Å. Atoms tagged 0 stayed where the potentials put them, and those tagged 2 moved as one body. The undoped stacks' and crystalline oxides' values were calculated beforehand in our DFT code, with the same PAW files. A threshold shift is the vacuum step of a blank, which is the same stack with a layer of HfO₂, less this stack's. The learned potential is poor for open 4f shells, so it melted Lu in place of Tm, and only the DFT relaxation tells the two apart. There Tm is trivalent, with its 4f electrons held in the core, so their levels are left out of the gap.", "check_against_measurements": "This method missed its check: for six elements, differences between mean shifts were 0.32 V off, where 0.25 was allowed and predicting no change gives 0.44. That supports a large change's direction, and not its size. The other quantities are unchecked. No measured shift was compared for In. No measured shift was compared for Tm.", "limits": "There is no silicon channel, gate metal or fixed charge, and the layer was put at the interface by hand. The potentials have no explicit long-range electrostatics. PET-MAD's energies favour large dipoles more than r²SCAN's do, so it probably exaggerates differences between layers. The slab's free faces can set its gap. The melt's height is fixed by an assumed volume for each oxide, which the added thickness mostly repeats.", "note": "This is one small glass. Its step scatters from glass to glass by 0.6 to 1.2 V, depending on the layer, so only the mean of many is a prediction. A state's shares are as our DFT code divides it among the atoms, and another division would give other shares.", "caution": "Some of these results are doubtful; see the notes after them.", "zero_of_the_shifts": "The blank only adds HfO₂ to HfO₂, which should shift nothing, yet its vacuum step lies 0.26 ± 0.05 V from that of the stack with no layer, for an unknown cause. So the zero of these shifts is unsure by about that much, and those from the blank were mostly more negative than the measured ones. This layer's mean shift is negative from the blank and positive from the stack with no layer, so the calculation doesn't show which way it moves a threshold.", "threshold_shift_of_all_cells_V": {"mean": -0.171, "standard_error": 0.075, "cells": 128, "mean_from_the_stack_with_no_layer": 0.094}, "r2SCAN": {"vacuum_step_hafnia_less_silica_eV": -0.654, "slab_gap_eV": 3.458, "highest_filled_state_shares": {"Si": 0.0, "O": 0.95, "Hf": 0.05, "In": 0.0, "Tm": 0.0}, "lowest_empty_state_shares": {"Si": 0.04, "O": 0.59, "Hf": 0.05, "In": 0.19, "Tm": 0.12}, "threshold_shift_V": -0.307, "largest_force_left_eV_per_angstrom": 0.069, "dopants": {"In": {"effective_coordination_number": 4.42, "oxygen_bond_angstrom": 2.138, "share_of_its_oxygens_on_Si": 0.5, "share_of_its_oxygens_on_Hf": 0.4}, "Tm": {"effective_coordination_number": 4.72, "oxygen_bond_angstrom": 2.165, "share_of_its_oxygens_on_Si": 0.44, "share_of_its_oxygens_on_Hf": 0.6}}, "Si_O_Si_bridges": 40, "oxygens_on_one_Si": 16, "O_O_bonds": 0}, "structure_from_the_learned_potentials": {"cell_angstrom": [10.5, 10.5, 29.0], "elements": "Si O Si O O Si Si O Si O O O O Si O Si O O O O Si O Si O O Si Si Si O O O O Si O O Si O O O Si O O O Si O Si O O O O O O O Si Si O O O O O O O Si Si Si O Si O O Si O O Hf Hf Hf Hf Hf O O O Hf Hf O Hf Hf O O O O O O Hf O O O O O O Hf Hf O Hf O O O O O O Hf O O O Hf O Hf O Hf Hf O O O O O Hf O Hf O O O O O Hf Hf O Hf Hf O O O O O O O O In O O Tm In O O O Tm O O Tm O Tm O O O Tm Tm O", "tags": "11110010100100000000010111100001010100101010001010110011000111111111001122212222211122112112121211111212111212122212112122121212122112212111212211111111111111111111", "positions_angstrom": [[7.96, 5.24, 8.782], [0.92, 3.055, 17.92], [1.002, 4.687, 11.524], [9.028, 1.17, 12.749], [0.617, 8.298, 5.76], [5.634, 7.336, 8.44], [2.822, 1.145, 18.632], [6.863, 6.361, 8.89], [0.181, 8.823, 11.856], [8.092, 10.269, 7.836], [0.619, 5.64, 5.895], [5.004, 7.825, 9.833], [3.835, 1.949, 5.269], [0.667, 4.243, 6.725], [4.625, 6.351, 7.614], [8.202, 0.136, 6.241], [4.425, 3.103, 7.511], [7.179, 9.641, 5.429], [0.771, 4.534, 8.324], [8.822, 2.155, 8.47], [4.677, 1.736, 8.349], [6.818, 3.752, 15.076], [8.435, 2.931, 7.103], [2.813, 9.142, 9.482], [8.317, 6.426, 12.636], [3.203, 4.932, 13.95], [2.434, 1.946, 10.616], [1.352, 7.004, 6.355], [7.817, 1.752, 6.118], [5.42, 7.312, 5.268], [9.778, 3.491, 6.403], [0.368, 8.922, 10.26], [3.579, 0.453, 5.912], [6.896, 9.922, 12.756], [2.006, 3.444, 6.293], [4.095, 9.009, 10.493], [9.753, 10.49, 5.761], [1.272, 7.04, 7.989], [4.888, 10.384, 10.604], [5.799, 8.831, 5.834], [2.733, 1.53, 12.162], [2.869, 7.014, 5.807], [1.458, 3.281, 10.858], [7.788, 0.97, 8.884], [6.238, 1.427, 8.673], [0.658, 9.84, 6.257], [9.332, 6.088, 8.477], [2.009, 0.063, 5.702], [0.853, 5.882, 10.427], [0.725, 9.852, 7.866], [7.982, 0.49, 10.415], [9.063, 9.128, 12.041], [3.978, 0.544, 7.49], [3.627, 3.347, 6.115], [8.414, 4.952, 11.904], [1.412, 0.858, 9.935], [5.976, 8.555, 7.427], [4.214, 4.76, 5.516], [7.401, 4.099, 7.626], [1.292, 6.012, 18.127], [0.572, 7.431, 12.566], [3.742, 2.119, 9.682], [6.09, 3.59, 13.615], [0.41, 5.988, 8.874], [8.187, 0.067, 11.957], [7.259, 4.063, 12.558], [1.369, 9.832, 9.345], [8.22, 4.706, 10.305], [4.566, 9.791, 5.351], [4.319, 6.324, 6.011], [10.008, 4.546, 12.243], [3.709, 8.69, 12.058], [6.884, 4.389, 22.2], [9.472, 2.636, 23.299], [4.221, 9.638, 23.292], [7.592, 0.59, 17.877], [9.474, 9.636, 23.296], [8.325, 0.89, 23.724], [5.475, 6.137, 21.716], [2.753, 6.138, 21.911], [1.638, 4.389, 22.203], [10.462, 6.092, 19.59], [4.748, 4.567, 13.533], [5.144, 6.049, 19.596], [9.471, 6.135, 23.298], [5.515, 4.392, 23.675], [1.302, 7.93, 20.028], [3.82, 4.764, 20.127], [0.265, 7.891, 23.665], [4.136, 7.827, 19.612], [3.846, 10.374, 18.758], [1.638, 7.89, 22.195], [1.236, 4.362, 20.137], [8.323, 4.389, 23.727], [3.871, 5.803, 17.777], [0.264, 4.384, 23.673], [6.224, 7.585, 14.7], [5.967, 0.915, 16.698], [2.646, 4.398, 18.645], [10.303, 9.598, 16.037], [3.485, 2.578, 18.735], [6.887, 7.884, 22.197], [10.267, 2.994, 14.71], [2.751, 2.641, 21.915], [1.585, 0.929, 19.748], [6.397, 9.185, 17.879], [9.011, 6.093, 17.961], [0.226, 2.631, 21.717], [10.452, 2.61, 19.604], [8.005, 6.135, 21.905], [6.67, 7.781, 20.061], [5.472, 2.647, 21.716], [6.888, 0.889, 22.197], [2.75, 9.64, 21.904], [10.43, 9.52, 19.481], [5.514, 0.89, 23.664], [7.755, 4.5, 18.352], [5.402, 9.47, 19.655], [8.325, 7.882, 23.724], [6.461, 6.171, 17.782], [8.0, 2.641, 21.91], [3.074, 7.893, 23.722], [9.298, 7.85, 19.816], [4.221, 2.64, 23.301], [3.283, 6.467, 14.53], [1.635, 0.889, 22.197], [1.125, 8.113, 15.248], [3.074, 0.887, 23.723], [2.679, 0.952, 16.972], [0.223, 9.64, 21.711], [5.515, 7.889, 23.668], [4.352, 10.347, 16.431], [7.602, 8.098, 13.536], [3.074, 4.392, 23.732], [4.223, 6.14, 23.301], [7.817, 7.732, 18.392], [5.474, 9.635, 21.708], [6.729, 0.542, 19.788], [9.285, 4.244, 19.647], [6.66, 4.603, 19.951], [0.23, 6.134, 21.718], [9.463, 0.888, 19.286], [0.265, 0.884, 23.671], [7.997, 9.636, 21.915], [8.368, 2.428, 15.33], [8.021, 2.696, 17.55], [0.797, 0.551, 15.11], [1.4, 2.49, 15.982], [2.628, 8.54, 13.819], [2.038, 5.021, 12.751], [3.873, 10.148, 14.507], [0.96, 9.348, 17.743], [2.528, 7.775, 18.187], [8.735, 0.522, 16.035], [2.653, 3.915, 15.075], [4.941, 6.651, 16.057], [9.108, 8.156, 14.854], [4.675, 0.444, 12.618], [1.051, 9.885, 12.691], [3.957, 8.396, 16.652], [5.714, 2.092, 13.271], [0.025, 6.621, 14.314], [0.563, 1.413, 13.173], [8.959, 9.326, 17.798]]}, "structure_after_r2SCAN": {"cell_angstrom": [10.5, 10.5, 29.0], "elements": "Si O Si O O Si Si O Si O O O O Si O Si O O O O Si O Si O O Si Si Si O O O O Si O O Si O O O Si O O O Si O Si O O O O O O O Si Si O O O O O O O Si Si Si O Si O O Si O O Hf Hf Hf Hf Hf O O O Hf Hf O Hf Hf O O O O O O Hf O O O O O O Hf Hf O Hf O O O O O O Hf O O O Hf O Hf O Hf Hf O O O O O Hf O Hf O O O O O Hf Hf O Hf Hf O O O O O O O O In O O Tm In O O O Tm O O Tm O Tm O O O Tm Tm O", "tags": "11110010100100000000010111100001010100101010001010110011000111111111001122212222211122112112121211111212111212122212112122121212122112212111212211111111111111111111", "positions_angstrom": [[7.966, 5.252, 8.738], [0.873, 2.83, 17.588], [0.989, 4.585, 11.412], [8.917, 1.135, 12.759], [0.617, 8.298, 5.76], [5.634, 7.336, 8.44], [2.771, 0.929, 18.335], [6.863, 6.361, 8.89], [0.139, 8.683, 11.776], [8.092, 10.269, 7.836], [0.619, 5.64, 5.895], [5.027, 7.809, 9.837], [3.835, 1.949, 5.269], [0.667, 4.243, 6.725], [4.625, 6.351, 7.614], [8.202, 0.136, 6.241], [4.425, 3.103, 7.511], [7.179, 9.641, 5.429], [0.771, 4.534, 8.324], [8.822, 2.155, 8.47], [4.677, 1.736, 8.349], [7.014, 3.726, 14.97], [8.435, 2.931, 7.103], [2.794, 9.03, 9.425], [8.27, 6.335, 12.543], [3.21, 4.836, 13.768], [2.404, 1.885, 10.569], [1.352, 7.004, 6.355], [7.817, 1.752, 6.118], [5.42, 7.312, 5.268], [9.778, 3.491, 6.403], [0.318, 8.786, 10.174], [3.579, 0.453, 5.912], [6.832, 9.87, 12.664], [2.006, 3.444, 6.293], [4.068, 8.972, 10.45], [9.753, 10.49, 5.761], [1.272, 7.04, 7.989], [4.816, 10.375, 10.515], [5.799, 8.831, 5.834], [2.724, 1.523, 12.117], [2.869, 7.014, 5.807], [1.315, 3.141, 10.74], [7.788, 0.97, 8.884], [6.238, 1.427, 8.673], [0.658, 9.84, 6.257], [9.326, 6.111, 8.42], [2.009, 0.063, 5.702], [0.843, 5.834, 10.388], [0.725, 9.852, 7.866], [7.989, 0.473, 10.395], [9.039, 9.095, 11.984], [3.978, 0.544, 7.49], [3.627, 3.347, 6.115], [8.425, 4.877, 11.82], [1.41, 0.729, 9.973], [5.976, 8.555, 7.427], [4.214, 4.76, 5.516], [7.401, 4.099, 7.626], [1.225, 5.795, 17.756], [0.448, 7.281, 12.478], [3.704, 2.122, 9.65], [6.159, 3.57, 13.581], [0.394, 5.992, 8.85], [8.139, 0.014, 11.925], [7.267, 3.961, 12.428], [1.354, 9.726, 9.334], [8.272, 4.664, 10.223], [4.566, 9.791, 5.351], [4.319, 6.324, 6.011], [10.018, 4.502, 12.186], [3.702, 8.651, 12.001], [6.835, 4.162, 21.832], [9.422, 2.408, 22.931], [4.172, 9.411, 22.924], [7.557, 0.43, 17.595], [9.424, 9.408, 22.928], [8.275, 0.662, 23.356], [5.426, 5.909, 21.348], [2.704, 5.91, 21.543], [1.588, 4.161, 21.835], [10.402, 5.877, 19.223], [4.863, 4.628, 13.607], [5.087, 5.824, 19.234], [9.421, 5.907, 22.93], [5.466, 4.164, 23.307], [1.229, 7.69, 19.678], [3.768, 4.54, 19.788], [0.216, 7.663, 23.297], [4.083, 7.606, 19.245], [3.815, 10.178, 18.491], [1.588, 7.662, 21.827], [1.174, 4.148, 19.773], [8.274, 4.161, 23.359], [3.819, 5.585, 17.445], [0.215, 4.157, 23.305], [6.141, 7.556, 14.501], [5.953, 0.838, 16.441], [2.602, 4.182, 18.311], [10.258, 9.45, 15.819], [3.439, 2.369, 18.376], [6.837, 7.656, 21.829], [10.359, 2.87, 14.467], [2.701, 2.413, 21.547], [1.54, 0.742, 19.436], [6.285, 9.008, 17.488], [8.962, 5.91, 17.546], [0.177, 2.403, 21.349], [10.357, 2.42, 19.252], [7.956, 5.907, 21.537], [6.627, 7.559, 19.682], [5.423, 2.419, 21.348], [6.839, 0.661, 21.829], [2.701, 9.412, 21.536], [10.335, 9.296, 19.197], [5.464, 0.663, 23.296], [7.71, 4.303, 17.938], [5.358, 9.224, 19.323], [8.275, 7.654, 23.356], [6.406, 5.983, 17.4], [7.951, 2.413, 21.542], [3.025, 7.665, 23.354], [9.215, 7.604, 19.452], [4.172, 2.413, 22.933], [3.159, 6.375, 14.288], [1.586, 0.661, 21.829], [1.061, 7.951, 15.101], [3.025, 0.66, 23.355], [2.67, 0.686, 16.69], [0.174, 9.412, 21.343], [5.466, 7.662, 23.3], [4.426, 10.127, 16.262], [7.56, 8.022, 13.401], [3.024, 4.164, 23.364], [4.174, 5.912, 22.933], [7.755, 7.532, 18.003], [5.424, 9.407, 21.34], [6.678, 0.31, 19.468], [9.221, 4.078, 19.266], [6.62, 4.395, 19.539], [0.181, 5.906, 21.35], [9.407, 0.672, 19.023], [0.215, 0.656, 23.303], [7.948, 9.408, 21.547], [8.459, 2.209, 15.01], [8.117, 2.465, 17.274], [0.745, 0.392, 14.869], [1.504, 2.274, 15.711], [2.611, 8.461, 13.761], [2.177, 4.816, 12.488], [3.842, 10.093, 14.36], [0.905, 9.196, 17.495], [2.453, 7.572, 17.827], [8.659, 0.304, 15.721], [2.703, 3.809, 14.888], [4.901, 6.4, 15.735], [9.018, 7.991, 14.755], [4.678, 0.414, 12.558], [1.053, 9.746, 12.547], [3.894, 8.172, 16.303], [5.689, 2.094, 13.264], [-0.087, 6.438, 14.231], [0.542, 1.305, 12.953], [8.882, 9.163, 17.521]]}, "notes_on_the_results": {"known_limit": "Where our DFT code holds a lanthanide's 4f shell in the core, it uses pslibrary's PAW files with an added f projector. That projector was set by agreement with VASP, so a repeat in VASP isn't wholly independent. "}, "run_times": ["melt and quench of 2 cells with the learned potential PET-MAD, 64 runs (164 atoms): 2,062 to 6,628 s each on 4 vCPUs (AMD EPYC, Intel Xeon).", "r²SCAN relaxation in our DFT code, 128 runs (164 atoms): 166 to 1,168 s each on 16 vCPUs (AMD EPYC, Intel Xeon).", "HSE06 single point in our DFT code, 4 runs (164 atoms): 522 to 1,091 s each on 16 vCPUs (AMD EPYC, Intel Xeon)."]}